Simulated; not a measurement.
{"formula": "C42H24N4", "space_group": "P-1", "property": "electric field gradients and quadrupole couplings", "method": {"name": "r²SCAN+rVV10", "program": "dft", "known_error": "In our tests on 74 crystals, 83 quadrupole couplings of various elements lay typically 10% from the measured ones, and within 25% four times in five, though small ones can be far off."}, "notes": ["The gradients are for atoms at rest. Vzz is the tensor's principal value of largest size. A coupling is the size of eQVzz/h, for the isotope's tabulated quadrupole moment Q (Stone, IAEA, INDC(NDS)-0833, 2021). A site's number counts its element's sites in the structure's order.", "Our tests had no ²H, and no ¹⁴N in a molecule. Where water or a CH₃, NH₃ or NH₄ group turns, a measured coupling is an average, and can be far smaller."], "caution": "The crystal's structure or ground state is in some doubt; see the notes after the results.", "values": {"sites": {"C1": {"Vzz_1e21_V_per_m2": 2.55, "asymmetry": 0.03}, "C2": {"Vzz_1e21_V_per_m2": 2.83, "asymmetry": 0.16}, "C3": {"Vzz_1e21_V_per_m2": 3.3, "asymmetry": 0.26}, "C4": {"Vzz_1e21_V_per_m2": 2.74, "asymmetry": 0.23}, "C5": {"Vzz_1e21_V_per_m2": 2.73, "asymmetry": 0.25}, "C6": {"Vzz_1e21_V_per_m2": 3.53, "asymmetry": 0.18}, "C7": {"Vzz_1e21_V_per_m2": 3.37, "asymmetry": 0.11}, "C8": {"Vzz_1e21_V_per_m2": 3.06, "asymmetry": 0.12}, "C9": {"Vzz_1e21_V_per_m2": 3.11, "asymmetry": 0.1}, "C10": {"Vzz_1e21_V_per_m2": 3.18, "asymmetry": 0.1}, "C11": {"Vzz_1e21_V_per_m2": 2.93, "asymmetry": 0.2}, "C12": {"Vzz_1e21_V_per_m2": 2.88, "asymmetry": 0.25}, "C13": {"Vzz_1e21_V_per_m2": 2.99, "asymmetry": 0.17}, "C14": {"Vzz_1e21_V_per_m2": -3.19, "asymmetry": 0.06}, "C15": {"Vzz_1e21_V_per_m2": 3.03, "asymmetry": 0.4}, "C16": {"Vzz_1e21_V_per_m2": 2.95, "asymmetry": 0.41}, "C17": {"Vzz_1e21_V_per_m2": 2.93, "asymmetry": 0.09}, "C18": {"Vzz_1e21_V_per_m2": -3.27, "asymmetry": 0.07}, "C19": {"Vzz_1e21_V_per_m2": 3.16, "asymmetry": 0.2}, "C20": {"Vzz_1e21_V_per_m2": 1.32, "asymmetry": 0.13}, "C21": {"Vzz_1e21_V_per_m2": 3.24, "asymmetry": 0.26}, "H1": {"Vzz_1e21_V_per_m2": 2.86, "asymmetry": 0.07, "isotope": "2H", "quadrupole_coupling_size_MHz": 0.198, "highest_NQR_line_MHz": 0.151}, "H2": {"Vzz_1e21_V_per_m2": 2.79, "asymmetry": 0.07, "isotope": "2H", "quadrupole_coupling_size_MHz": 0.193, "highest_NQR_line_MHz": 0.148}, "H3": {"Vzz_1e21_V_per_m2": 2.89, "asymmetry": 0.06, "isotope": "2H", "quadrupole_coupling_size_MHz": 0.2, "highest_NQR_line_MHz": 0.153}, "H4": {"Vzz_1e21_V_per_m2": 2.84, "asymmetry": 0.07, "isotope": "2H", "quadrupole_coupling_size_MHz": 0.197, "highest_NQR_line_MHz": 0.151}, "H5": {"Vzz_1e21_V_per_m2": 2.79, "asymmetry": 0.06, "isotope": "2H", "quadrupole_coupling_size_MHz": 0.193, "highest_NQR_line_MHz": 0.147}, "H6": {"Vzz_1e21_V_per_m2": 2.89, "asymmetry": 0.07, "isotope": "2H", "quadrupole_coupling_size_MHz": 0.2, "highest_NQR_line_MHz": 0.153}, "H7": {"Vzz_1e21_V_per_m2": 2.88, "asymmetry": 0.07, "isotope": "2H", "quadrupole_coupling_size_MHz": 0.199, "highest_NQR_line_MHz": 0.152}, "H8": {"Vzz_1e21_V_per_m2": 2.84, "asymmetry": 0.06, "isotope": "2H", "quadrupole_coupling_size_MHz": 0.197, "highest_NQR_line_MHz": 0.15}, "H9": {"Vzz_1e21_V_per_m2": 2.86, "asymmetry": 0.05, "isotope": "2H", "quadrupole_coupling_size_MHz": 0.198, "highest_NQR_line_MHz": 0.151}, "H10": {"Vzz_1e21_V_per_m2": 2.79, "asymmetry": 0.07, "isotope": "2H", "quadrupole_coupling_size_MHz": 0.193, "highest_NQR_line_MHz": 0.148}, "H11": {"Vzz_1e21_V_per_m2": 2.84, "asymmetry": 0.06, "isotope": "2H", "quadrupole_coupling_size_MHz": 0.196, "highest_NQR_line_MHz": 0.15}, "H12": {"Vzz_1e21_V_per_m2": 2.83, "asymmetry": 0.07, "isotope": "2H", "quadrupole_coupling_size_MHz": 0.195, "highest_NQR_line_MHz": 0.15}, "N1": {"Vzz_1e21_V_per_m2": -7.97, "asymmetry": 0.3, "Vzz_axis": "towards a neighbouring C", "isotope": "14N", "quadrupole_coupling_size_MHz": 3.94, "highest_NQR_line_MHz": 3.24}, "N2": {"Vzz_1e21_V_per_m2": -7.88, "asymmetry": 0.31, "Vzz_axis": "towards a neighbouring C", "isotope": "14N", "quadrupole_coupling_size_MHz": 3.9, "highest_NQR_line_MHz": 3.22}}}, "structure": {"cell": {"a": 6.938, "b": 10.853, "c": 11.058, "alpha": 57.24, "beta": 88.97, "gamma": 87.55}, "sites": [["C", "2i", 0.0077, 0.0445, 0.3531], ["C", "2i", 0.0172, 0.0893, 0.2058], ["C", "2i", 0.055, 0.77, 0.9017], ["C", "2i", 0.0734, 0.8566, 0.6109], ["C", "2i", 0.0806, 0.9019, 0.461], ["C", "2i", 0.1001, -0.0069, 0.169], ["C", "2i", 0.1344, 0.6755, 0.8657], ["C", "2i", 0.1442, 0.7189, 0.7219], ["C", "2i", 0.158, 0.8101, 0.4187], ["C", "2i", 0.1676, 0.8548, 0.2746], ["C", "2i", 0.2231, 0.4552, 0.3855], ["C", "2i", 0.2535, 0.428, 0.5204], ["C", "2i", 0.3662, 0.5205, 0.2788], ["C", "2i", 0.4077, 0.009, 0.8305], ["C", "2i", 0.4257, 0.1, 0.5336], ["C", "2i", 0.4315, 0.1411, 0.3937], ["C", "2i", 0.4281, 0.4659, 0.5544], ["C", "2i", 0.4412, 0.2257, 0.101], ["C", "2i", 0.4636, 0.4402, 0.6919], ["C", "2i", 0.487, 0.9146, 0.79], ["C", "2i", 0.4936, 0.9571, 0.6456], ["H", "2i", 0.0452, 0.7377, 1.0132], ["H", "2i", 0.1124, 0.0306, 0.0563], ["H", "2i", 0.0894, 0.4247, 0.3608], ["H", "2i", 0.145, 0.3756, 0.6034], ["H", "2i", 0.1922, 0.5677, 0.9471], ["H", "2i", 0.2147, 0.7015, 0.4984], ["H", "2i", 0.211, 0.6426, 0.6979], ["H", "2i", 0.2326, 0.7811, 0.2464], ["H", "2i", 0.3428, 0.54, 0.1729], ["H", "2i", 0.3682, 0.176, 0.5614], ["H", "2i", 0.3558, 0.3871, 0.775], ["H", "2i", 0.3788, 0.2498, 0.3102], ["N", "2i", 0.3392, 0.0891, 0.8595], ["N", "2i", 0.3777, 0.3418, 0.0173]], "relaxed_in": "r²SCAN+rVV10", "starting_structure": "a measured one from the Crystallography Open Database"}, "ground_state": {"method": "r²SCAN+rVV10", "program": "dft", "energy_above_hull_meV_per_atom": 234, "magnetic_order": "none"}, "notes_on_the_results": {"notes": ["By Löwdin's projections, N1's p orbital along the axis of Vzz holds 1.49 electrons, and the two across it 1.10 each on average; N2's p orbital along the axis of Vzz holds 1.49 electrons, and the two across it 1.11 each on average. These counts move charge from anions to cations, so they compare only between sites with like neighbours, and to about 0.03 electron. In our tests such counts followed large changes of a gradient, but not always those of about 10%.", "The remaining notes are on the crystal's structure and ground state.", "In our tests on crystals of molecules, so narrow a gap in r²SCAN+rVV10 was typically 25 to 40% narrower than HSE06's, which may itself be too narrow."]}, "run_times": {"this_property": ["r²SCAN+rVV10 single point with electric field gradients (70 atoms, 72 k-points): 61 s on 16 vCPUs (Intel Xeon).", "r²SCAN+rVV10 single point (70 atoms, 72 k-points): 1.8 min on 16 vCPUs (Intel Xeon).", "Together these used 44 vCPU-minutes."]}}